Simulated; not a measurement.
{"material": "amorphous Ti₅₃Ta₂₇La₂₀ oxide", "family": "optical oxide films and glasses", "design": {"base": "Ti", "second": "La", "second_percent": 20, "third": "Ta", "third_percent": 27, "fourth": null, "fourth_percent": 0}, "nominal_atomic_percent": {"La": 6.59, "O": 67.05, "Ta": 8.9, "Ti": 17.46}, "method": "The learned potential PET-MAD-S 1.6 cooled 6 melts of about 103 atoms (starting temperature 3600 to 4500 K) at 80 to 98 K/ps, with its pressure corrected to DFT's, to 45% of their starting temperature, and then to 300 K in a few ps. r²SCAN+rVV10 then relaxed each glass's atoms and volume at 0 K. Springs kept the hot anions from pairing. So fast a quench leaves more disorder than a real glass has, and the composition may really crystallise or unmix. VASP then calculated the cells in r²SCAN+rVV10 at one k-point, without spin. A cell counts as relaxed if no force is over 0.15 eV/Å. A learned potential proposes how the ions follow a strain or a field, and directions in which it slides are pinned. That can leave one cell's modulus a fifth too high. The moduli are Voigt's averages, an upper bound. Neighbours are counted within 1.32 times the cation's usual distance to its three nearest anions, and their means are over the cations. The mean bond length averages each kind of bond's median. The formation energy is from the elements' crystals and molecules, whose runs had their own cutoff and k-meshes, with no correction. The electrons' responses are plain r²SCAN's. The spectrum is of independent electrons on a finer mesh, with the empty bands raised by HSE06's shift. Tauc's line is fitted where α is 30,000 to 200,000 per cm, and no gap is given where it ends well below the cells' lowest transitions. The index is at 633 nm, from ε∞ in a finite field, with that spectrum's dispersion.", "check_against_measurements": {"summary": "Against measurements on dense films and bulk glasses of oxides and oxynitrides, this method's mean error, and its root-mean-square error in a change, were: density 1% low and 5% (45 cases); Young's modulus 18% low and 21% (29 cases); index 1% high and 3% (34 cases); dielectric constant κ 3% low and 37% (76 cases); Tauc gap 13% low and 23% (31 cases, and 1 with no value). Over amorphous materials of all sorts, they were 1% high and 2% for 50 bond lengths, and 1% high and 13% for 53 coordination numbers. No formation energy or thermal conductivity was compared.", "properties": {"density": {"bar": "met", "least_change_taken_as_resolved": "12%"}, "Young's modulus": {"bar": "missed, with an error in a change of 21% (23% among films), against a bar of 11% and 64% for predicting no change", "least_change_taken_as_resolved": "26%"}, "refractive index": {"bar": "missed, with an error in a change of 4.1% among films, against a bar of 3.5% and 19% for predicting no change", "least_change_taken_as_resolved": "7%"}, "dielectric constant κ": {"bar": "missed, with an error in a change of 37% (45% among films), against a bar of 15% and 90% for predicting no change", "least_change_taken_as_resolved": "57%"}, "Tauc gap": {"bar": "missed, with an error in a change of 23%, against a bar of 9% and 39% for predicting no change", "least_change_taken_as_resolved": "26%"}, "mean bond length": {"bar": "missed, with an error in a change of 2.7% among films, against a bar of 2% and 22% for predicting no change", "least_change_taken_as_resolved": "4%"}, "mean coordination number": {"bar": "missed, with an error in a change of 13% (15% among films), against a bar of 10% and 69% for predicting no change", "least_change_taken_as_resolved": "17%"}}}, "density_g_per_cm3": {"mean": 5.762, "standard_error": 0.051, "cells": 6}, "youngs_modulus_gpa": {"mean": 100.358, "standard_error": 5.497, "cells": 6}, "refractive_index": {"mean": 2.216, "standard_error": 0.016, "cells": 4}, "static_dielectric_constant": {"mean": 26.091, "standard_error": 2.648, "cells": 4}, "tauc_gap_ev": {"mean": 4.324, "standard_error": 0.05, "cells": 4}, "mean_coordination": {"mean": 6.162, "standard_error": 0.049, "cells": 6}, "mean_bond_length_angstrom": {"mean": 2.107, "standard_error": 0.003, "cells": 6}, "formation_energy_ev_per_atom": {"mean": -3.346, "standard_error": 0.008, "cells": 6}, "reuss_lower_bound_on_youngs_modulus_gpa": 86.058, "neighbours": {"La": {"O": {"number": 8.268, "median_distance_angstrom": 2.542}}, "O": {"La": {"number": 0.817, "median_distance_angstrom": 2.542}, "Ta": {"number": 0.786, "median_distance_angstrom": 1.974}, "Ti": {"number": 1.427, "median_distance_angstrom": 1.932}}, "Ta": {"O": {"number": 5.927, "median_distance_angstrom": 1.974}}, "Ti": {"O": {"number": 5.481, "median_distance_angstrom": 1.932}}}, "spectrum": {"note": "Near and below the gap it includes the defect states that so fast a quench leaves.", "photon_energy_ev": [3.3, 3.8, 4.3, 4.8, 5.3, 5.8, 6.3, 6.8, 7.3], "epsilon_2": [0.0, 0.0, 0.019, 0.855, 2.996, 4.602, 5.113, 5.447, 5.476]}, "notes_on_the_results": {"remarks": ["HSE06's highest filled and lowest empty levels at Γ, which may be a defect's, lie 4.38, 4.44, 4.44, 4.25 eV apart in the cells. It puts the six levels on each side of the gap 1.19 eV further apart, on average, than r²SCAN does.", "Tauc's line is fitted to the cells' mean r²SCAN spectrum of independent electrons, raised by that much, where α is 30,000 to 200,000 cm⁻¹. α first reaches 10,000 cm⁻¹ at 4.50 eV and 100,000 cm⁻¹ at 4.90 eV.", "The cells' own indices are 2.218, 2.230, 2.169, 2.246, and those cells' mean density is 5.714 g/cm³."]}, "run_times": ["melt and quench on the learned potential PET-MAD-S 1.6 (with VASP's single points, to correct its pressure), 6 runs (103 to 104 atoms): 8,333 to 12,894 s each on 4 vCPUs (AMD EPYC).", "r²SCAN+rVV10 relaxation in VASP, 6 runs (103 to 104 atoms): 512 to 4,664 s each on 16 vCPUs (AMD EPYC, Intel Xeon).", "r²SCAN response to a field in VASP, 4 runs (103 to 104 atoms): 2,698 to 6,943 s each on 16 vCPUs (AMD EPYC, Intel Xeon).", "r²SCAN+rVV10 force constants in VASP, 4 runs (103 to 104 atoms): 977 to 2,395 s each on 16 vCPUs (AMD EPYC, Intel Xeon).", "r²SCAN+rVV10 elastic constants in VASP, 6 runs (103 to 104 atoms): 1,675 to 3,635 s each on 16 vCPUs (AMD EPYC, Intel Xeon).", "HSE06 levels in VASP, 4 runs (103 to 104 atoms): 422 to 857 s each on 16 vCPUs (AMD EPYC, Intel Xeon).", "r²SCAN optical spectrum in VASP, 4 runs (103 to 104 atoms): 841 to 1,254 s each on 16 vCPUs (AMD EPYC, Intel Xeon)."]}